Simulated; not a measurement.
{"formula": "TmPd2Si2", "space_group": "I4/mmm", "property": "electric field gradients and quadrupole couplings", "method": {"name": "r²SCAN", "program": "our DFT code", "known_error": "In our tests on 74 crystals, 83 quadrupole couplings of various elements lay typically 10% from the measured ones, and within 25% four times in five, though small ones can be far off."}, "notes": ["The gradients are for atoms at rest. Vzz is the tensor's principal value of largest size. A coupling is the size of eQVzz/h, for the isotope's tabulated quadrupole moment Q (Stone, IAEA, INDC(NDS)-0833, 2021).", "The gradient at Pd is what is left of large parts that cancel. In our repeats of gradients over 0.3 × 10²¹ V/m² that passed our other checks, our DFT code's and VASP's sizes differed by over a quarter at 3 of 36 sites of Pd and 12 of 55 of Pt.", "In our tests on five metals of lanthanides with 4f in the core, each relaxed in both codes, our DFT code's and VASP's gradients at atoms other than the lanthanide and Pt differed by up to a quarter, and small ones and their asymmetries by more.", "Any hyperfine field from the 4f moments of Tm is left out.", "The remaining notes are on the crystal's structure and ground state.", "Tm is calculated as trivalent, with its 4f electrons held in the core, so their moment and levels are left out. Its PAW file is pslibrary's, regenerated with an added f projector that was set by agreement with VASP."], "caution": "Some of these results are doubtful; see the notes after them.", "structure": {"cell": {"a": 4.098, "c": 9.902}, "sites": [["Tm", "2a", 0, 0, 0], ["Pd", "4d", 0, 0.5, 0.25], ["Si", "4e", 0, 0, 0.3842]], "relaxed_in": "r²SCAN", "starting_structure": "a calculated one from the Materials Project"}, "values": {"sites": {"Tm": {"Vzz_1e21_V_per_m2": null}, "Pd": {"Vzz_1e21_V_per_m2": 1.18, "asymmetry": 0.0, "Vzz_axis": "along c", "isotope": "105Pd", "quadrupole_coupling_size_MHz": 18.8, "highest_NQR_line_MHz": 5.65}, "Si": {"Vzz_1e21_V_per_m2": 0.27, "asymmetry": 0.0}}}, "ground_state": {"method": "r²SCAN", "program": "our DFT code", "energy_above_hull_meV_per_atom": 0, "magnetic_order_without_4f_moments": "none"}, "notes_on_the_results": {"notes": ["In 10²¹ V/m², Vzz comes out as −0.23 (asymmetry 0.00) at Tm. That isn't given as a value, since the 4f electrons are frozen as a round shell, which leaves out their own gradient.", "By Löwdin's projections, Pd's d orbitals hold 9.28 electrons, and dxy + dx²−y² − (dxz + dyz)/2 − dz² is +0.02, with z along the axis of Vzz. These counts move charge from anions to cations, so they compare only between sites with like neighbours, and to about 0.03 electron. A positive imbalance makes Vzz more positive, but uneven p orbitals, which aren't counted, often outweigh it.", "At Si, a coarser mesh of k-points may change the gradient by up to a quarter, or by 0.04 × 10²¹ V/m² where it is small."]}, "run_times": {"this_property": ["Our DFT code, r²SCAN single point with electric field gradients, 2 runs (5 atoms): 16 s (2,304 k-points) and 30 s (4,800 k-points) on 4 vCPUs.", "Our DFT code, r²SCAN single point (5 atoms, 1,125 k-points): 11 s on 4 vCPUs (AMD EPYC).", "Together these used 3.8 vCPU-minutes."]}}